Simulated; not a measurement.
{"material": "amorphous Ga₅₂Si₂₈W₂₀ oxide", "nominal_atomic_percent": {"Ga": 17.69, "O": 65.99, "Si": 9.52, "W": 6.8}, "how_its_cells_were_made": "The learned potential PET-MAD-S 1.6 cooled 6 melts of about 102 atoms (starting temperature 3600 to 4100 K) at 80 to 91 K/ps, with its pressure corrected to DFT's, to 45% of their starting temperature, and then to 300 K in a few ps. VASP, in r²SCAN+rVV10 without spin, then relaxed each glass's atoms and volume at 0 K. Springs kept the hot anions from pairing. So fast a quench leaves more disorder than a real glass has, and the composition may really crystallise or unmix.", "cell": "Number 1 of 6. One cell's values scatter about the glass's.", "atoms_in_the_cell": {"Ga": 18, "O": 68, "Si": 10, "W": 7}, "structure": {"method": "A learned potential's quench, last relaxed in r²SCAN+rVV10 by our DFT code.", "cubic_cell_side_angstrom": 11.552, "positions_angstrom": {"Ga": [[5.23, 2.25, 3.75], [1.2, 4.59, 5.26], [9.09, 5.47, 1.65], [6.56, 4.72, 11.44], [0.0, 6.85, 7.38], [4.09, 9.28, 10.83], [3.43, 5.99, 0.13], [2.83, 6.67, 3.21], [2.61, 5.64, 7.55], [9.15, 4.32, 6.85], [7.62, 7.77, 9.76], [0.44, 7.03, 1.21], [10.02, 11.2, 11.17], [5.55, 8.2, 3.96], [10.75, 1.85, 5.5], [5.16, 6.66, 9.22], [5.68, 5.59, 2.5], [1.07, 0.81, 1.22]], "O": [[9.61, 2.68, 6.51], [10.95, 10.23, 9.94], [7.79, 4.94, 5.86], [2.42, 11.06, 2.06], [4.12, 7.45, 10.62], [9.82, 1.33, 3.84], [6.9, 8.29, 11.45], [9.23, 6.93, 9.61], [6.96, 8.95, 2.79], [1.41, 10.05, 6.8], [9.27, 3.67, 2.36], [0.12, 6.58, 11.07], [10.87, 0.54, 0.91], [5.33, 2.9, 5.62], [1.76, 8.78, 9.26], [5.04, 4.13, 3.42], [4.14, 5.53, 8.39], [2.71, 4.05, 6.48], [4.56, 7.09, 2.78], [9.07, 7.39, 1.37], [7.25, 5.31, 1.54], [4.8, 5.7, 5.8], [8.98, 6.19, 3.86], [9.19, 4.91, 11.4], [9.33, 0.09, 7.87], [1.46, 11.54, 8.94], [11.25, 0.27, 6.1], [8.51, 0.59, 10.38], [10.92, 5.83, 2.29], [2.3, 4.91, 10.77], [2.61, 5.06, 4.08], [2.1, 8.12, 3.93], [1.37, 6.23, 6.27], [11.0, 4.91, 4.85], [11.16, 7.53, 4.39], [4.39, 9.75, 3.72], [1.26, 6.19, 8.74], [3.89, 0.84, 9.55], [4.9, 5.1, 0.72], [6.41, 7.77, 8.25], [7.35, 9.91, 7.07], [7.15, 2.27, 3.66], [8.88, 10.13, 0.81], [6.45, 0.57, 8.62], [1.91, 1.33, 11.26], [5.05, 0.79, 2.62], [2.23, 6.55, 1.45], [3.35, 2.43, 4.17], [2.04, 0.32, 4.86], [1.2, 1.82, 2.69], [4.81, 9.81, 0.99], [5.28, 10.08, 9.69], [2.75, 10.46, 10.98], [6.55, 6.52, 4.01], [0.23, 8.6, 2.06], [11.06, 8.53, 7.75], [6.66, 6.0, 10.1], [7.94, 7.56, 6.01], [6.0, 0.64, 11.16], [8.29, 9.54, 9.55], [0.32, 10.03, 4.31], [5.52, 8.52, 5.75], [7.12, 3.01, 11.11], [8.54, 4.12, 8.77], [11.33, 4.4, 9.82], [0.85, 2.7, 5.06], [10.26, 5.58, 7.65], [8.05, 1.21, 1.26]], "Si": [[1.88, 1.77, 4.13], [7.4, 1.45, 11.28], [0.89, 10.92, 5.54], [5.32, 0.15, 9.75], [0.95, 5.51, 10.19], [6.76, 8.42, 6.74], [10.6, 6.12, 3.89], [7.79, 6.28, 5.0], [0.6, 8.62, 3.64], [2.47, 0.29, 10.18]], "W": [[0.62, 9.83, 8.57], [9.63, 5.17, 9.67], [4.14, 10.78, 2.32], [8.65, 2.08, 2.76], [7.92, 8.74, 1.28], [7.92, 10.95, 8.49], [4.17, 4.21, 5.24]]}}, "density": {"method": "The volume that VASP's r²SCAN+rVV10 gave after the learned potential's quench.", "known_error": "It was 4% from the measured density (root mean square) in 45 oxide glasses and dense films.", "g_per_cm3": 4.21}, "thermal_conductivity": {"method": "Calculated by the harmonic theory of Allen and Feldman, in r²SCAN+rVV10 without spin, by our plane-wave PAW DFT code. That relaxed the cell's atoms again at its volume, to 0.003 eV/Å, and found its force constants by perturbation theory, at 500 eV and Γ. They were interpolated to 4×4×4 wavevectors, with the long-ranged forces of the Born charges. A mode's diffusivity sums its couplings to the others by the heat flux, and we gave that sum's delta function a Gaussian's standard deviation of 1.2 meV, which is four spacings of the lower half of the modes. The modes have Bose–Einstein statistics, and the structure is frozen at every temperature. Anharmonicity, the long free paths of sound waves, any electrons' heat and a film's interfaces are left out.", "known_error": "It usually reads low, and it failed its check on films. For about 55 bulk oxide glasses at room temperature, it gave a median 0.8 of the measured value, and 0.65 to 1.1 for eight in ten. About a quarter of those were measured as diffusivities, which we multiplied by our own heat capacities. For 19 oxide and nitride films the median was 0.8 too, but that range was 0.5 to 1.6, and it predicted the changes between one laboratory's films no better than assuming none. In–Zn and In–Ga–Zn oxides read 0.45 to 0.75, and no oxide of Hf or Zr could be checked. Other temperatures are nearly unchecked, and the cold values can be much lower still, as Si₃N₄'s was at 100 K.", "at_300_k_w_per_m_k": 0.506, "along_x_y_and_z_at_300_k_w_per_m_k": [0.537, 0.467, 0.514], "by_temperature_w_per_m_k": {"100 K": 0.299, "150 K": 0.385, "200 K": 0.439, "250 K": 0.477, "300 K": 0.506, "400 K": 0.545, "500 K": 0.569, "600 K": 0.584}}, "dielectric_response": {"method": "Perturbation theory in r²SCAN+rVV10 by our DFT code, on a shifted 2×2×2 mesh, with the ions' part from the harmonic modes at Γ. One soft mode can dominate that part in a cell.", "known_error": "These weren't themselves checked against measurements. In 356 oxide cells both constants were a median 2% above those of a method in VASP, whose static constant erred by about 25% against measured oxides. That one was 1.6 to 1.8 times too high for five of nine films with much La or Zr, and only 0.4 to 0.6 of the four highest measured constants, those of Nb₂O₅, SrTa₂O₆, LaLuO₃ and a bismuth borate.", "electronic_dielectric_constant": 2.82, "static_dielectric_constant": 6.7, "mean_born_charges_e": {"Ga": 2.96, "O": -1.71, "Si": 3.24, "W": 4.41}}, "run_times": ["r²SCAN+rVV10 relaxation, perturbation theory with a field and Allen–Feldman sums in our DFT code (103 atoms): 824 s on 16 vCPUs (AMD EPYC)."]}